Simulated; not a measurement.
{"formula": "LaAu4Al8Ge", "space_group": "I4/mmm", "property": "optical response and colour of a metal", "method": {"name": "r²SCAN", "program": "dft", "known_error": "In our tests on 21 metals, its reflectance near 633 nm missed the measured one by 4 percentage points in the median, but by 19 to 28 in copper, TiN and AuAl₂, and in an earlier test by 38 in VN."}, "notes": ["The spectrum is that of independent particles, without local fields or spin–orbit coupling. The free electrons' damping isn't calculated, but taken as 0.1 eV. The transitions between bands are smeared by 0.1 eV, and their lifetimes, which would smooth peaks and dips, are left out.", "A reflectance is a flat surface's at normal incidence, and the colour is that of its mirror reflection in daylight. They and ε are means over polarisations. The film is free-standing and has that mean ε, and the sunlight is AM1.5G. The sphere is far smaller than the wavelength, and a value for a range is a mean over photon energy. The dip is the lowest clear local minimum from 390 to 750 nm, and its place is only rough.", "r²SCAN puts the filled d bands of Au too high, so any transitions from them begin too low, in a true metal by some tenths of an eV. r²SCAN misplaces the f levels of La, so the transitions from or to them are unreliable.", "The lowest plasmon is taken as the first energy at which ε₁ rises through zero with an ε₂ under 2, or under 5 if that zero is sharp. The strongest peak of energy loss can lie far higher. Over 8 eV ε₁ often grazes zero, so the plasmon can be many eV wide, and another zero could have counted. Its energy hasn't been tested against measurement."], "values": {"unscreened_plasma_energy_of_free_electrons_eV": 4.3, "least_unscreened_plasma_energy_over_polarisations_eV": 3.2, "polarisation_of_plasmon_and_onset": "across c", "lowest_plasmon_eV": 15.13, "interband_onset_eV": null, "reflectance_percent": {"450 nm": 47, "550 nm": 45, "633 nm": 42, "650 nm": 42}, "permittivity_at_633_nm": {"ε1": 4.1, "ε2": 13}, "dip_in_reflectance": {"wavelength_nm": 660, "reflectance_percent": 42}, "interband_ε2": {"0.5 eV": 84, "0.75 eV": 44, "1 eV": 19, "1.25 eV": 13, "1.5 eV": 11, "2 eV": 13, "3 eV": 17, "5 eV": 7.3}, "colour_CIELAB": {"L*": 73, "a*": -1, "b*": -2, "C*": 2}, "sunlight_absorbed_by_an_opaque_piece_percent": 42, "daylight_through_a_10_nm_film_percent": 30, "width_of_hyperbolic_range_eV": 0.0, "absorption_of_a_small_sphere_in_water_um2_per_um3": {"400 to 700 nm": 14, "700 to 1350 nm": 8.8}, "mean_interband_ε2_from_800_to_2500_nm": 29}, "structure": {"cell": {"a": 6.073, "c": 28.672}, "sites": [["La", "4d", 0, 0.5, 0.25], ["Au", "2a", 0, 0, 0], ["Au", "2b", 0, 0, 0.5], ["Au", "4e", 0, 0, 0.2043], ["Au", "8g", 0, 0.5, 0.1039], ["Al", "16m", 0.2473, 0.2473, 0.1539], ["Al", "16m", 0.2497, 0.2497, 0.4483], ["Ge", "4e", 0, 0, 0.2939]], "relaxed_in": "r²SCAN", "starting_structure": "a guess, made by putting other elements into another crystal's structure, and relaxing or resizing it with learned potentials"}, "ground_state": {"method": "r²SCAN", "program": "dft", "energy_above_hull_meV_per_atom": 0, "magnetic_order": "none"}, "notes_on_the_results": {"notes": ["The free electrons' plasma energy is 4.30 eV (4.8 across c and 3.2 along c). The plasmon is given for light polarised across c, where the crystal conducts best. That polarisation's ε₁ first rises through zero at 1.74 eV, but with an ε₂ of 12 that is too damped to count as a plasmon. The lowest zero that is sharp, or has little loss, is the plasmon at 15.13 eV.", "Up to 8 eV, the mean ε₂ of the transitions between bands has a local peak of 18 at 3.4 eV. For light polarised across c, the ε₂ of the transitions between bands is already over 1 at 0.3 eV, the lowest energy that is looked at, so no onset is given. A clear window, in which it stays under 1 just above the plasmon, is looked for only where the plasmon lies under 5 eV.", "Between 0.5 and 5 eV, a small sphere of it in water absorbs with its most prominent peak at 1.58 eV, where its cross-section for each volume is 15 μm² per μm³ and ε is −2.9 + 11i for the polarisation that absorbs most. By 5 eV that cross-section has risen further, to 67. The sphere's plasmon needs ε₁ near −3.5 and a small ε₂.", "From 3.28 eV to 3.53 eV, ε₁ is negative for one polarisation and positive for another, and that is the widest of several such stretches. But to count as hyperbolic it has to be larger in size than ε₂ in both, and no such range is 0.05 eV wide. Within that stretch it comes nearest at 3.40 eV, where ε is 1.9 + 17i across c and −2.5 + 21i along c."]}, "run_times": {"this_property": ["r²SCAN single point with independent-particle optics (28 atoms, 147 k-points, 304 bands, k·p interpolation between the k-points): 70 s on 16 vCPUs (Intel Xeon)."]}}